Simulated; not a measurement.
{"fragment": "Al(CH3)3I", "formula": "AlC3H9I", "face": "γ-TiAl(110)", "about": "Part of a network of reactions for the thermal atomic layer deposition of TiAl on itself. The slab was cut from the crystal at rev-vdW-DF2's lattice (a = 2.808, c = 4.064 Å), and is 8.4 Å thick, with its lowest 57% of atoms held and Al outermost. Its indices are those of the usual four-atom cell, whose a is √2 times that one. In rev-vdW-DF2 it had the lowest surface energy, by only 1 to 3%, of 8 endings of 5 low-index faces that aren't polar, each in its smallest cell, at chemical potentials midway between those of the film's equilibria with its two neighbouring solids. In rev-vdW-DF2's tests of this slab with Cl, CO and an adatom, a finer k-mesh than the energies' moved an energy of adsorption by up to 0.02 eV (1.3%), a wider cell (where the site was the same) by 0.02 eV (1.4%), and more held layers by 0.09 eV (6.0%), where the percentages are of those energies' mean size. The film is taken to be this form of the crystal, though it may grow in another, or be amorphous. The clean slab has no moment in rev-vdW-DF2, but r²SCAN+rVV10 has a magnetic state that is 5 meV an atom lower, which isn't used.", "method": "Plane-wave PAW DFT. rev-vdW-DF2 made the structures and vibrations, from starts that learned potentials proposed, and r²SCAN+rVV10, optB88-vdW and RPBE are single points on those structures. optB88-vdW is close kin to rev-vdW-DF2, so their agreement shows little, and RPBE has no dispersion, so it binds large fragments too weakly. A star marks what is adsorbed. Each fragment is alone in its cell on a clean face, where a film that grows is crowded and rough. Energies are electronic, with no zero-point energy unless they say so. The slab is Al48Ti36, with its lowest 48 atoms held, in a cell of 1.37 nm² by 27.5 Å, with a dipole correction. Its k-mesh is 2×2 shifted for structures and 3×3 for energies, which are extrapolated from a Gaussian smearing of 0.2 eV. Each energy had a search for lower electronic states. rev-vdW-DF2's also tested for a magnet, and the other methods have spin only where it found one. Free molecules and solids were relaxed in rev-vdW-DF2 too, in cells and meshes of their own, and each method has one cutoff for them and the slab. Atoms count as bonded within 1.22 times the sum of their covalent radii plus 0.1 Å, and hollows of different stacking aren't told apart. Wavenumbers are with the slab held still, so by the reduced mass the stretch of a bond to one of its atoms is too low, by up to about half where that atom is much the lighter.", "search": "The learned potential PET-MAD relaxed 112 starts, which were made by docking it at random sites. It then tried 96 changes to the lowest. Another learned potential relaxed 144 more starts. DFT relaxed 5 of the proposed structures.", "known_errors": ["Against 9 binding energies of H, O and small molecules on Ru, Rh and Ir, derived from measurements, the mean absolute error was 0.33 eV (29% of the mean size) in rev-vdW-DF2, 0.49 (43%) in r²SCAN+rVV10, 0.33 (29%) in optB88-vdW and 0.29 (25%) in RPBE. In rev-vdW-DF2, all of them were too strong. RPBE's error is mostly that of NH₃ and two alkanes, which it binds too weakly or not at all. In rev-vdW-DF2, 7 differences between them of over 0.2 eV (0.61 on average) were 25% off, and 100% had the right sign. So rev-vdW-DF2 missed our pass mark (0.2 eV and 25%, with differences under 50% off and 85% right in sign). Trends between faces are barely tested. No measured case had a halogen, a precursor or a large ligand, or was on Mo or a compound.", "In all 26 whole reactions that were checked against tabulated enthalpies (of metal halides, carbonyls and RuO₄), all four methods put the way from the gaseous precursor to the film too far uphill, by a mean 1.6 to 1.9 eV a molecule (47% to 57% of the mean size). Their spread doesn't show this error, and how it's shared among the steps is unknown.", "A random 75 early fragments were searched again, about three times as hard and from another seed. In rev-vdW-DF2 that found a state over 0.1 eV lower (3% of a mean formation energy) in 6 of them, by at most 0.8 eV. The larger ones among them had had about 50 to 65 starts on PET-MAD, where later ones have 112."], "first_starts_that_became_something_else_on_PET-MAD": {"Al(CH3)3* + I*": 46, "Al(CH3)2* + CH3* + I*": 3, "Al(CH3)2I* + CH3*": 3, "Al(CH3)I* + 2 CH3*": 1}, "formation_energy_eV": {"reaction": "Al(solid) + 3 CH4(g) + HI(g) → Al(CH3)3I* + 2 H2(g)", "rev-vdW-DF2": -0.1, "r²SCAN+rVV10": -0.06, "optB88-vdW": -0.44, "RPBE": 0.88, "range": "1.32 eV, 357% of their mean size (0.38 eV without RPBE)", "signs": "differ, but only by RPBE's"}, "in_rev-vdW-DF2": {"bonded": "C to 1 Al; I to 1 Al", "bonds_to_the_slab_Å": {"C2–Al(s)": [2.46], "I14–Al(s)": [2.76]}, "own_bonds_Å": {"Al1–C2": 2.05, "Al1–C6": 1.96, "Al1–C10": 1.97, "Al1–I14": 2.85}, "bader_charge_e": -0.82, "bader_charges_e": {"Al1": 2.24, "C2": -0.78, "C6": -0.71, "C10": -0.71, "I14": -0.74}, "work_function_eV": {"clean": 4.29, "with_it": 4.75}, "largest_move_of_a_slab_atom_Å": 0.2, "poses_and_their_eV_above_it_on_the_structures_mesh": [["C to 1 Al; I to 1 Al", 0.0], ["C to 1 Al; I to 1 Al", 0.02], ["I to 2 Al", 0.05], ["C to 1 Al; I to 1 Al", 0.05]], "structure_Å": "Al1 0.00 0.00 4.02; C2 -1.24 0.75 2.57; H3 -0.52 0.49 1.77; H4 -1.39 1.83 2.68; H5 -2.16 0.16 2.56; C6 -0.06 0.90 5.76; H7 -0.98 0.65 6.30; H8 0.79 0.60 6.41; H9 -0.03 2.00 5.67; C10 0.22 -1.95 3.80; H11 1.06 -2.34 4.39; H12 -0.69 -2.49 4.13; H13 0.39 -2.23 2.75; I14 2.44 1.01 2.94; Al(s) -1.74 0.89 0.16; Al(s) 2.25 0.87 0.19"}, "run_times": ["a search for a fragment's poses with the learned potential PET-MAD (98 atoms): 568 s on 16 vCPUs (AMD EPYC).", "relaxations with a learned potential, and not DFT (98 atoms): 33 s on one shared H100.", "rev-vdW-DF2 relaxation of a slab, 6 runs (84 to 98 atoms): 24 to 766 s each on 16 vCPUs (AMD EPYC, Intel Xeon).", "rev-vdW-DF2 single point on a slab, with a search for lower electronic states, 3 runs (84 to 98 atoms): 22 to 339 s each on 16 vCPUs (AMD EPYC).", "r²SCAN+rVV10 single point on a slab, with a search for lower electronic states, 2 runs (84 to 98 atoms): 122 to 145 s each on 16 vCPUs (AMD EPYC).", "optB88-vdW single point on a slab, with a search for lower electronic states, 2 runs (84 to 98 atoms): 37 to 123 s each on 16 vCPUs (AMD EPYC, Intel Xeon).", "RPBE single point on a slab, with a search for lower electronic states, 2 runs (84 to 98 atoms): 27 to 52 s each on 16 vCPUs (AMD EPYC).", "rev-vdW-DF2 force constants of an adsorbate by finite differences in the DFT code, 3 runs (98 atoms): 350 to 522 s each on 16 vCPUs (AMD EPYC)."]}